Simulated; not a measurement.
{"conductor": "Ta (bcc)", "space_group": "Im-3m (229)", "shape": "a free-standing (111) film", "atoms_in_the_bare_cut's_repeat": "Ta31", "nominal_thickness_nm_at_r²SCAN's_lattice": 2.96, "series": ["The (111) films of Ta (bcc)", "Conductors' bare films of about 3 nm in thickness"], "about": "The ballistic conductance counts the channels that are open along the current, with the atoms at rest. It's the most that this perfect periodic structure could pass, with ideal contacts, and isn't a resistivity: a real line conducts far less once it's longer than a mean free path, and roughness can scatter its surface's states most.", "method": "Plane-wave PAW DFT in VASP, in r²SCAN, PBEsol, RPBE and PBEsol+SOC, at 450 eV, with the datasets Ta_pv, about 15 Å of vacuum and no dipole correction. The structure is r²SCAN's, and in PBEsol and RPBE it's scaled evenly to that method's own bulk volume, without being relaxed again. PBEsol+SOC adds spin–orbit coupling to PBEsol's converged potential, without further self-consistency. The self-consistent run, which gives the work function, has a Gaussian smearing of 0.06 eV, and k-points that span 60 Å or more. In its fixed potential we took the bands and their slopes at 44 k-points in r²SCAN. Our own script then continued each level linearly across its cell of that mesh, found the chemical potential at 300 K, and averaged the number of open channels over the electrons' energies. The bulk's values are calculated likewise, along the same direction. The nominal thickness is that of a layer that holds the conductor's atoms at the bulk's mean volume for an atom. The excess energy is at 0 K, over as much of the bulk crystal as its atoms make. 1 fΩ m² is 10⁻¹⁵ Ω m², and one quantum is 77.5 µS.", "structure_found_by": "It's a flat cut through the crystal. It keeps r²SCAN's bulk lattice along its plane, in the shortest repeat. PBEsol relaxed all its atoms, both as cut and from a shaken start with no symmetry. The shaken one ended no lower, to within 9 meV, so r²SCAN then relaxed the other. Longer repeats and other packings weren't searched, so it needn't be the lowest form, and a real film might reconstruct or break up. r²SCAN's relaxation has 0.1 eV of smearing, and k-points that span 40 Å or more. With those it also tried a start with parallel moments and one with mixed signs. The cell is 0.066 eV lower with moments, so it was relaxed again with them, and the other methods start from those. Each method's final run also started from larger moments, whose state is taken, with no further relaxation, if it's over 3 meV lower. Another magnetic order may be lower still.", "tests": "Our sums gave free electrons' exact conductance within 1% in one, two and three dimensions, but they can miscount at a node or a small gap, usually upwards, unless the mesh there is very fine. Several metals' bulk conductances are within about 1% of those that a second code, our DFT code, gave by another method, and CoSi's and CuAl2's within 3%. A finer mesh moved most tested bulks' by at most about 1%. In seven films, of Cu, Ru, Mo, NiAl, MoP, CoSi and NbAs, a cutoff of 600 eV, 5 Å more vacuum, denser k-points or a finer mesh for the bands moved r²SCAN's conductance by at most 1.1%, its excess energy by 0.4% and its work function by 0.03 eV (0.7%). ", "lab_check": "The conductance hasn't been checked against measurements. The work functions missed our check, on 24 clean faces of ten elements, in films of 1.5 nm or more, against Derry, Kern and Worth's recommended values (as arXiv:1902.07811 quotes them). On average r²SCAN's were 0.28 eV (5.9%) off, PBEsol's 0.20 eV (4.2%) and RPBE's 0.41 eV (8.7%), mostly too low, where our mark was 5%. Their changes between faces were 38 to 43% off, against a mark of 35%, though about 89% had the right sign.", "doubts": ["Some of these results are doubtful; see the notes after them."], "results": {"r²SCAN": {"ballistic_conductance_along": {"[10-1]": {"in_quanta_of_2e2_over_h_per_nm_of_width": 29.1, "per_area_of_the_cross_section_per_fOhm_m2": 0.761, "the_bulk's_per_fOhm_m2": 1.7, "over_the_bulk's": 0.448, "quanta_with_the_chemical_potential_shifted_by_eV": {"-0.2": 33.7, "-0.1": 30.4, "+0.1": 28.3, "+0.2": 25.3}, "percent_in_the_up_spin": 50}, "[1-21]": {"in_quanta_of_2e2_over_h_per_nm_of_width": 28.9, "per_area_of_the_cross_section_per_fOhm_m2": 0.757, "the_bulk's_per_fOhm_m2": 1.72, "over_the_bulk's": 0.441, "quanta_with_the_chemical_potential_shifted_by_eV": {"-0.2": 33.9, "-0.1": 30.3, "+0.1": 27.8, "+0.2": 25.1}, "percent_in_the_up_spin": 50}}, "density_of_states_at_the_chemical_potential_per_eV_and_atom_of_the_conductor": 1.09, "the_bulk's_density_of_states": 1.22, "work_function_eV": 3.88, "excess_energy_eV_per_atom": 0.223, "excess_energy_per_nominal_surface_J_m2": 2.93, "moments_in_the_atoms'_spheres_muB": {"least": -0.65, "most": 0.65, "sum": 0.0}}, "PBEsol": {"lengths_scaled_by": 0.992, "ballistic_conductance_along": {"[10-1]": {"in_quanta_of_2e2_over_h_per_nm_of_width": 29.9, "per_area_of_the_cross_section_per_fOhm_m2": 0.789, "the_bulk's_per_fOhm_m2": 1.79, "over_the_bulk's": 0.44, "quanta_with_the_chemical_potential_shifted_by_eV": {"-0.2": 35.1, "-0.1": 32.0, "+0.1": 28.7, "+0.2": 27.7}}, "[1-21]": {"in_quanta_of_2e2_over_h_per_nm_of_width": 30.0, "per_area_of_the_cross_section_per_fOhm_m2": 0.791, "the_bulk's_per_fOhm_m2": 1.81, "over_the_bulk's": 0.437, "quanta_with_the_chemical_potential_shifted_by_eV": {"-0.2": 35.8, "-0.1": 32.6, "+0.1": 28.8, "+0.2": 27.9}}}, "density_of_states_at_the_chemical_potential_per_eV_and_atom_of_the_conductor": 1.3, "the_bulk's_density_of_states": 1.26, "work_function_eV": 3.9, "excess_energy_eV_per_atom": 0.225, "excess_energy_per_nominal_surface_J_m2": 3.0, "moments_in_the_atoms'_spheres_muB": "none"}, "RPBE": {"lengths_scaled_by": 1.0092, "ballistic_conductance_along": {"[10-1]": {"in_quanta_of_2e2_over_h_per_nm_of_width": 30.2, "per_area_of_the_cross_section_per_fOhm_m2": 0.783, "the_bulk's_per_fOhm_m2": 1.68, "over_the_bulk's": 0.465, "quanta_with_the_chemical_potential_shifted_by_eV": {"-0.2": 35.0, "-0.1": 31.5, "+0.1": 29.1, "+0.2": 26.3}}, "[1-21]": {"in_quanta_of_2e2_over_h_per_nm_of_width": 30.4, "per_area_of_the_cross_section_per_fOhm_m2": 0.788, "the_bulk's_per_fOhm_m2": 1.7, "over_the_bulk's": 0.464, "quanta_with_the_chemical_potential_shifted_by_eV": {"-0.2": 35.4, "-0.1": 31.7, "+0.1": 29.1, "+0.2": 26.1}}}, "density_of_states_at_the_chemical_potential_per_eV_and_atom_of_the_conductor": 1.37, "the_bulk's_density_of_states": 1.33, "work_function_eV": 3.64, "excess_energy_eV_per_atom": 0.201, "excess_energy_per_nominal_surface_J_m2": 2.59, "moments_in_the_atoms'_spheres_muB": "none"}, "PBEsol+SOC": {"lengths_scaled_by": 0.992, "ballistic_conductance_along": {"[10-1]": {"in_quanta_of_2e2_over_h_per_nm_of_width": 29.5, "per_area_of_the_cross_section_per_fOhm_m2": 0.778, "the_bulk's_per_fOhm_m2": 1.8, "over_the_bulk's": 0.431, "quanta_with_the_chemical_potential_shifted_by_eV": {"-0.2": 34.0, "-0.1": 30.4, "+0.1": 27.6, "+0.2": 26.8}}, "[1-21]": {"in_quanta_of_2e2_over_h_per_nm_of_width": 29.6, "per_area_of_the_cross_section_per_fOhm_m2": 0.78, "the_bulk's_per_fOhm_m2": 1.82, "over_the_bulk's": 0.429, "quanta_with_the_chemical_potential_shifted_by_eV": {"-0.2": 34.2, "-0.1": 30.8, "+0.1": 27.8, "+0.2": 27.1}}}, "density_of_states_at_the_chemical_potential_per_eV_and_atom_of_the_conductor": 1.33, "the_bulk's_density_of_states": 1.3}}, "agreement_on_the_conductance_per_area": {"[10-1]": {"range_across_methods_as_percent_of_their_mean": 4, "it_is": "below the bulk's in every method"}, "[1-21]": {"range_across_methods_as_percent_of_their_mean": 4, "it_is": "below the bulk's in every method"}}, "inside_the_film": {"about": "In r²SCAN. The shares of the conductance along [10-1] weigh each state by its projections on the atoms' spheres, which favour d orbitals.", "layers": 31, "spacings_of_the_top_layers_in_the_bulk_and_here_A": [[0.955, 0.744], [0.955, 0.783], [0.955, 1.098]], "percent_of_the_conductance_by_layer_from_the_top": [["Ta", 2.7], ["Ta", 2.6], ["Ta", 1.9], ["Ta", 2.9], ["Ta", 2.8], ["Ta", 3.0], ["Ta", 3.7], ["Ta", 3.4], ["Ta", 3.4], ["Ta", 3.6], ["Ta", 3.6], ["Ta", 3.7], ["Ta", 3.7], ["Ta", 3.6], ["Ta", 3.6], ["Ta", 3.8], ["Ta", 3.6], ["Ta", 3.6], ["Ta", 3.7], ["Ta", 3.7], ["Ta", 3.6], ["Ta", 3.6], ["Ta", 3.4], ["Ta", 3.4], ["Ta", 3.7], ["Ta", 3.0], ["Ta", 2.8], ["Ta", 2.9], ["Ta", 1.9], ["Ta", 2.6], ["Ta", 2.7]], "surface_states": {"about": "States with over three quarters of their weight within 5 Å of the outermost atoms. We haven't tested which of them are topological.", "percent_of_the_conductance": 0, "percent_of_the_atoms_that_lie_there": 39}}, "structure_in_r²SCAN": {"repeat_A": [[4.6793, 0.0, 0.0], [2.3396, 4.0524, 0.0]], "currents'_directions": {"[10-1]": [1.0, 0.0, 0.0], "[1-21]": [0.0, -1.0, 0.0]}, "atoms_A": [["Ta", 0.0, 0.0, 7.824], ["Ta", 4.679, 2.702, 8.568], ["Ta", 2.34, 1.351, 9.352], ["Ta", 0.0, 0.0, 10.449], ["Ta", 4.679, 2.702, 11.359], ["Ta", 2.34, 1.351, 12.284], ["Ta", 0.0, 0.0, 13.278], ["Ta", 4.679, 2.702, 14.203], ["Ta", 2.34, 1.351, 15.158], ["Ta", 0.0, 0.0, 16.134], ["Ta", 4.679, 2.702, 17.083], ["Ta", 2.34, 1.351, 18.028], ["Ta", 0.0, 0.0, 18.984], ["Ta", 4.679, 2.702, 19.946], ["Ta", 2.34, 1.351, 20.896], ["Ta", 0.0, 0.0, 21.85], ["Ta", 4.679, 2.702, 22.804], ["Ta", 2.34, 1.351, 23.754], ["Ta", 0.0, 0.0, 24.716], ["Ta", 4.679, 2.702, 25.672], ["Ta", 2.34, 1.351, 26.617], ["Ta", 0.0, 0.0, 27.566], ["Ta", 4.679, 2.702, 28.542], ["Ta", 2.34, 1.351, 29.497], ["Ta", 0.0, 0.0, 30.422], ["Ta", 4.679, 2.702, 31.416], ["Ta", 2.34, 1.351, 32.341], ["Ta", 0.0, 0.0, 33.25], ["Ta", 4.679, 2.702, 34.348], ["Ta", 2.34, 1.351, 35.132], ["Ta", 0.0, 0.0, 35.876]], "their_moments_muB": [0.65, 0.26, -0.23, 0.08, -0.06, 0.01, 0.02, 0.0, 0.03, 0.0, -0.02, -0.02, -0.01, 0.03, 0.01, 0.0, -0.01, -0.03, 0.01, 0.02, 0.02, 0.0, -0.03, 0.0, -0.02, -0.01, 0.06, -0.08, 0.23, -0.26, -0.65]}, "notes_on_the_results": {"doubts": ["It has moments in r²SCAN, unlike the bulk in these runs. r²SCAN tends to overestimate a metal's moments, so they may be too large or spurious.", "The methods differ by over half on the largest moment, which is part of their spread."]}, "run_times": ["r²SCAN relaxation of a bulk crystal, in VASP, 2 runs (1 atoms): 11 to 31 s each on 16 vCPUs (AMD EPYC, Intel Xeon).", "r²SCAN bands of a bulk crystal, in VASP (1 atoms): 319 s on 16 vCPUs (Intel Xeon).", "PBEsol relaxation of a bulk crystal, in VASP, 2 runs (1 atoms): 5 to 12 s each on 16 vCPUs (AMD EPYC, Intel Xeon).", "PBEsol bands of a bulk crystal, in VASP (1 atoms): 77 s on 16 vCPUs (AMD EPYC).", "RPBE relaxation of a bulk crystal, in VASP, 2 runs (1 atoms): 8 to 14 s each on 16 vCPUs (AMD EPYC).", "RPBE bands of a bulk crystal, in VASP (1 atoms): 88 s on 16 vCPUs (AMD EPYC).", "PBEsol bands with spin–orbit coupling of a bulk crystal, in VASP (1 atoms): 309 s on 16 vCPUs (Intel Xeon).", "PBEsol relaxation of a film, in VASP, 2 runs (31 atoms): 2,402 to 10,249 s each on 32 vCPUs (AMD EPYC).", "r²SCAN relaxation of a film, in VASP, 2 runs (31 atoms): 7,058 to 8,033 s each on 32 vCPUs (AMD EPYC).", "r²SCAN single point of a film, in VASP, 3 runs (31 atoms): 3,301 to 4,313 s each on 32 vCPUs (AMD EPYC).", "r²SCAN bands of a film, in VASP (31 atoms): 27,940 s on 32 vCPUs (AMD EPYC).", "r²SCAN single point of a bulk crystal, in VASP (1 atoms): 76 s on 16 vCPUs (Intel Xeon).", "PBEsol bands of a film, in VASP (31 atoms): 3,114 s on 32 vCPUs (AMD EPYC).", "PBEsol single point of a film, in VASP (31 atoms): 1,440 s on 32 vCPUs (AMD EPYC).", "PBEsol single point of a bulk crystal, in VASP (1 atoms): 23 s on 16 vCPUs (AMD EPYC).", "RPBE bands of a film, in VASP (31 atoms): 6,387 s on 32 vCPUs (AMD EPYC).", "RPBE single point of a film, in VASP (31 atoms): 1,537 s on 32 vCPUs (Intel Xeon).", "RPBE single point of a bulk crystal, in VASP (1 atoms): 25 s on 16 vCPUs (AMD EPYC).", "PBEsol bands with spin–orbit coupling of a film, in VASP (31 atoms): 4,866 s on 32 vCPUs (AMD EPYC)."]}